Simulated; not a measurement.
{"subject": "A step of wet etching: the Si–N bond of Si(OH)₃–NHSi(CH₃)₃, attacked in water by water, with 3 further water molecules", "context": "The cluster is a free molecule that stands for one site of SiCN, with no lattice to hold it. The etchant is met in rinses and every aqueous bath. Clusters and etchants are crossed systematically, so this needn't be a workable etch, and one step's rate isn't a film's etch rate.", "cluster_smiles": "C[Si](C)(C)[NH:2][Si:1](O)(O)O", "etchant_smiles": "[OH2:3]", "numbered_atoms": "1 is the centre, 2 leaves it, and 3 or an atom like it attacks. Protons on N, O, S and halogens are free to move, so the names are of the starting forms.", "total_charge": 0, "method": {"search": "A learned potential (OrbMol-v2), with a correction for the solvent that we fitted to DFT, searched at random for the complexes, intermediates and saddles, with protons passing directly or by way of the other molecules. It kept only paths on which the named etchant breaks the named bond, though a water may bind the centre too, and which leave the cluster's other bonds whole. So an attack by another of the molecules, on another bond or on a capping group may be faster. Most of that search ran on a quicker network that we taught to copy the potential, which then refined the lowest. All structures are closed shells, so no path by way of radicals, or of the solid's own electrons and holes, was searched.", "structures_and_vibrations": "B3LYP-D4 in PySCF, in a C-PCM continuum of water with SMD's radii (but at least 2 Å for metals), then converged the lowest candidates, followed each saddle downhill to both its ends by relaxations in short steps, and gave the vibrations, by differences of its forces. Its basis is def2-SVP on H to F, and def2-TZVP on heavier atoms without the main groups' f functions, with diffuse functions on N, chalcogens and halogens. Every structure, vibration and energy here is from DFT or beyond. ", "energies": "Final energies are single points by PySCF, in the def2-TZVPD basis with density fitting, in SMD's continuum of water at 25 °C, with SMD18's radii for Br and I and at least 2 Å for each metal. Elements past Kr have def2's scalar-relativistic core potentials, and there is no other relativity, no spin–orbit coupling and no counterpoise correction. The second continuum is C-PCM, with 1.2 times the van der Waals radii (1.32 Å for H, and at least 2.4 Å for metals) and no surface tensions. The values in a vacuum are on the same structures. There most ions with two or more negative charges don't bind their last electrons, which only the basis holds in. CCSD(T) is a composite estimate of its basis limit in a vacuum, with ωB97M-V's solvation energy added: Hartree–Fock in quadruple zeta, MP2's correlation extrapolated from triple and quadruple zeta (both by PySCF), and Psi4's DLPNO-CCSD(T) less its local MP2 in triple zeta, with its normal cut-offs, but for a tight one on pairs and looser ones on triples. The bases are jun-cc-pV(n+d)Z for H, B to F and Al to Cl, cc-pwCVnZ for the d block, and aug-cc-pwCVnZ less its highest diffuse shell for the heavier p block, with core potentials from Cu on. The d block's outer cores and the heavier p block's d shells are correlated, and other cores are frozen. On 14 small reactions of ours, the local approximation was 0.014 eV (0.6% of their mean size) from canonical CCSD(T) on average, and at most 0.04 eV (3%), and bound every complex a little too weakly. ωB97M-V was repeated in def2-QZVPPD, as a check of the basis. Psi4 repeated ωB97M-V as a second code, with PCMSolver's IEF-PCM on the same spheres, in the median of five tilings. It began from PySCF's orbitals in a small basis, and took from PySCF SMD's surface tensions and any core potentials' integrals.", "charges_and_bond_orders": "Charges, Wiberg's bond orders (both in intrinsic atomic orbitals) and frontier levels are ωB97M-V's in SMD. Atoms are numbered by their lines in that point's own structure, and angles are in degrees.", "free_energies": "A free energy adds to each method's energy the zero-point and thermal terms of a rigid rotor and harmonic oscillator, with Grimme's free-rotor entropy for soft modes, at 1 mol/L. Each state is the lowest arrangement that was found for it, with no symmetry number or entropy of conformers, so values are for one bond. Changes of conformer and of hydrogen bonds, the moves of protons away from an intermediate's centre or within the reactants' and products' complexes, and a metal's uptake of water are all taken to be fast.", "barriers_and_rates": "The barrier is the largest rise in free energy along the path, from the separate reactants, their complex, or any intermediate that is reached before that rise's top. B3LYP-D4, with estimated thermal terms, judges which minima off the path are so reached. But where such a minimum seemed deep enough to raise the barrier, and its way in lay within about 30 kJ/mol of that top, ωB97M-V at 25 °C settles it for all methods. Every method's barrier is along the path that is lowest by ωB97M-V, which needn't be its own lowest. Rates are Eyring's, with no tunnelling or recrossing. The continuum is that of pure water at 25 °C at every temperature, which is a rough stand-in for a hot or concentrated bath, and its own entropy is counted in the energy. Bringing molecules together costs a gas's entropy here, so a barrier from the separate reactants probably grows too fast with temperature, by roughly 15 kJ/mol in 100 K, and these rates give no reliable activation energy."}, "known_errors": "These calculations missed their check against measurements, in every method. On 31 measured rates of molecules in water, ωB97M-V's barriers are 13 kJ/mol (17%) off on average, which is over a hundredfold in rate. It orders 49 of 53 clearly different pairs of molecules' rates rightly, but its differences are about as far off as the measured ones are large. Against 19 etch rates of Si, Ge and their compounds, each taken as one site's barrier, it's 27 kJ/mol (30%) off, and orders only 16 of 21 clear pairs rightly, so it doesn't predict selectivities. Its 22 activation energies are 30 kJ/mol (51%) too low on average. No molecule tested an oxidation, fluoride's attack on Si, or any bond of Si or Ge but Si–O, and nothing tested HfO₂, ZrO₂, a low-k film or any III–V compound but AlN. For Si–N bonds, ωB97M-V's barriers are 38 kJ/mol (40%) too low on average against six etch rates of silicon nitride, and they wrongly make it faster than silica in dilute HF. In our own tests, three new searches in place of the one, with an earlier and less thorough way of following them up, moved 102 barriers by 4 kJ/mol (6%) on average, 13 of them by over 10, and by at most 26. Converging and vibrating the structures again in a triple-zeta basis on every atom moved 21 smaller cases' barriers by 1.2 kJ/mol (1.4%) on average, and by at most 4. The forces leave out the grid's response. Adding it, on a finer grid, moved 34 structures' free energies by 0.3 kJ/mol on average (0.4% of a typical barrier), and by at most 3.", "separate_reactants": {"about": "The zero of every level is the cluster alone at 1 mol/L, and the etchant together with its waters at 13.8 mol/L, which is pure water's 55.3 shared among such clusters, each in the continuum.", "cluster": {"centre": "Si6", "centre's_charge": 1.9, "centre's_neighbours": [{"atoms": "Si6–N5", "group": "NH(Si), which leaves", "length_ang": 1.694, "bond_order": 0.82, "charge": -1.2, "hydrogen_bonds_accepted": 0}, {"atoms": "Si6–O7", "group": "OH", "length_ang": 1.649, "bond_order": 0.74, "charge": -0.92, "hydrogen_bonds_accepted": 0, "angle_from_the_leaving_atom": 105}, {"atoms": "Si6–O8", "group": "OH", "length_ang": 1.648, "bond_order": 0.73, "charge": -0.92, "hydrogen_bonds_accepted": 0, "angle_from_the_leaving_atom": 115}, {"atoms": "Si6–O9", "group": "OH", "length_ang": 1.648, "bond_order": 0.73, "charge": -0.92, "hydrogen_bonds_accepted": 0, "angle_from_the_leaving_atom": 115}], "highest_filled_eV": -9.479, "lowest_empty_eV": 0.678}, "etchant_with_its_waters": {"molecules": "4 H₂O", "highest_filled_eV": -11.552}}, "mechanism": "associative: the centre takes a new group, and the bond breaks afterwards", "lowest_path_found": [{"point": "the reactants' complex", "molecules": "Si₂C₃H₁₃NO₃ + 4 H₂O", "free_energy_at_25_C_kJ_per_mol": {"ωB97M-V": 11.8, "PBE0-D3(BJ)": 5.9, "r²SCAN-D4": 4.5, "LC-ωPBE-D3(BJ)": 12.7, "ωB97M-V in C-PCM": 16.1}, "energy_without_thermal_terms_by_ωB97M-V_kJ_per_mol": -48.2, "centre": "Si6", "centre's_charge": 1.89, "centre's_neighbours": [{"atoms": "Si6–N5", "group": "NH(Si), which leaves", "length_ang": 1.726, "bond_order": 0.74, "charge": -1.18, "hydrogen_bonds_accepted": 1}, {"atoms": "Si6–O7", "group": "OH", "length_ang": 1.635, "bond_order": 0.76, "charge": -0.94, "hydrogen_bonds_accepted": 0, "angle_from_the_leaving_atom": 109}, {"atoms": "Si6–O8", "group": "OH", "length_ang": 1.648, "bond_order": 0.73, "charge": -0.91, "hydrogen_bonds_accepted": 0, "angle_from_the_leaving_atom": 115}, {"atoms": "Si6–O9", "group": "OH", "length_ang": 1.635, "bond_order": 0.77, "charge": -0.93, "hydrogen_bonds_accepted": 0, "angle_from_the_leaving_atom": 110}]}, {"point": "saddle 1", "what": "Between the two ends of its descents, Si6–O13 forms, H24 moves from O12 to O7 and H34 moves from O13 to O12.", "unstable_mode_per_cm": "176i", "that_mode_mostly_changes": ["Si6–O13"], "free_energy_at_25_C_kJ_per_mol": {"ωB97M-V": 82.2, "PBE0-D3(BJ)": 77.2, "r²SCAN-D4": 68.0, "LC-ωPBE-D3(BJ)": 81.5, "ωB97M-V in C-PCM": 81.0}, "energy_without_thermal_terms_by_ωB97M-V_kJ_per_mol": 20.9, "centre": "Si6", "centre's_charge": 1.86, "centre's_neighbours": [{"atoms": "Si6–N5", "group": "NH₂(Si), which leaves", "length_ang": 1.877, "bond_order": 0.51, "charge": -0.92, "hydrogen_bonds_accepted": 0}, {"atoms": "Si6–O7", "group": "OH", "length_ang": 1.62, "bond_order": 0.8, "charge": -0.96, "hydrogen_bonds_accepted": 0, "angle_from_the_leaving_atom": 97}, {"atoms": "Si6–O8", "group": "OH", "length_ang": 1.633, "bond_order": 0.77, "charge": -0.93, "hydrogen_bonds_accepted": 0, "angle_from_the_leaving_atom": 94}, {"atoms": "Si6–O9", "group": "OH", "length_ang": 1.652, "bond_order": 0.74, "charge": -0.92, "hydrogen_bonds_accepted": 0, "angle_from_the_leaving_atom": 93}, {"atoms": "Si6–O13", "group": "OH₂", "length_ang": 2.272, "bond_order": 0.24, "charge": -0.77, "hydrogen_bonds_accepted": 0, "angle_from_the_leaving_atom": 176}], "other_changing_bonds": [{"atoms": "O7–H24", "length_ang": 1.031, "bond_order": 0.63}, {"atoms": "O12–H24", "length_ang": 1.518, "bond_order": 0.21}, {"atoms": "O12–H34", "length_ang": 1.528, "bond_order": 0.2}, {"atoms": "O13–H34", "length_ang": 1.031, "bond_order": 0.65}]}, {"point": "intermediate 1", "what": "an adduct", "molecules": "Si₂C₃H₁₅NO₄ + 3 H₂O", "free_energy_at_25_C_kJ_per_mol": {"ωB97M-V": 17.7, "PBE0-D3(BJ)": 20.4, "r²SCAN-D4": 16.0, "LC-ωPBE-D3(BJ)": 17.0, "ωB97M-V in C-PCM": 29.6}, "energy_without_thermal_terms_by_ωB97M-V_kJ_per_mol": -50.6, "centre": "Si6", "centre's_charge": 1.85, "centre's_neighbours": [{"atoms": "Si6–N5", "group": "NH₂(Si), which leaves", "length_ang": 1.981, "bond_order": 0.42, "charge": -0.91, "hydrogen_bonds_accepted": 0}, {"atoms": "Si6–O7", "group": "OH", "length_ang": 1.672, "bond_order": 0.7, "charge": -0.92, "hydrogen_bonds_accepted": 0, "angle_from_the_leaving_atom": 86}, {"atoms": "Si6–O8", "group": "OH", "length_ang": 1.738, "bond_order": 0.62, "charge": -0.95, "hydrogen_bonds_accepted": 0, "angle_from_the_leaving_atom": 178}, {"atoms": "Si6–O9", "group": "OH", "length_ang": 1.694, "bond_order": 0.66, "charge": -0.88, "hydrogen_bonds_accepted": 1, "angle_from_the_leaving_atom": 85}, {"atoms": "Si6–O13", "group": "OH", "length_ang": 1.686, "bond_order": 0.67, "charge": -0.89, "hydrogen_bonds_accepted": 1, "angle_from_the_leaving_atom": 86}]}, {"point": "saddle 2", "what": "Between the two ends of its descents, Si6–N5 breaks.", "unstable_mode_per_cm": "59i", "that_mode_mostly_changes": ["N5–Si6"], "free_energy_at_25_C_kJ_per_mol": {"ωB97M-V": 22.5, "PBE0-D3(BJ)": 28.4, "r²SCAN-D4": 20.2, "LC-ωPBE-D3(BJ)": 28.8, "ωB97M-V in C-PCM": 26.5}, "energy_without_thermal_terms_by_ωB97M-V_kJ_per_mol": -31.0, "centre": "Si6", "centre's_charge": 1.92, "centre's_neighbours": [{"atoms": "Si6–N5", "group": "NH₂(Si), which leaves", "length_ang": 2.752, "bond_order": 0.11, "charge": -0.98, "hydrogen_bonds_accepted": 0}, {"atoms": "Si6–O7", "group": "OH", "length_ang": 1.647, "bond_order": 0.72, "charge": -0.91, "hydrogen_bonds_accepted": 0, "angle_from_the_leaving_atom": 76}, {"atoms": "Si6–O8", "group": "OH", "length_ang": 1.667, "bond_order": 0.7, "charge": -0.93, "hydrogen_bonds_accepted": 0, "angle_from_the_leaving_atom": 175}, {"atoms": "Si6–O9", "group": "OH", "length_ang": 1.662, "bond_order": 0.69, "charge": -0.88, "hydrogen_bonds_accepted": 1, "angle_from_the_leaving_atom": 75}, {"atoms": "Si6–O10", "group": "OH", "length_ang": 1.622, "bond_order": 0.79, "charge": -0.93, "hydrogen_bonds_accepted": 0, "angle_from_the_leaving_atom": 81}]}, {"point": "the products' complex", "molecules": "SiC₃H₁₁N + SiH₄O₄ + 3 H₂O", "free_energy_at_25_C_kJ_per_mol": {"ωB97M-V": -20.6, "PBE0-D3(BJ)": -26.2, "r²SCAN-D4": -32.7, "LC-ωPBE-D3(BJ)": -18.9, "ωB97M-V in C-PCM": -20.6}, "energy_without_thermal_terms_by_ωB97M-V_kJ_per_mol": -75.2, "centre": "Si6", "centre's_charge": 1.93, "centre's_neighbours": [{"atoms": "Si6–N5", "group": "NH₂(Si), which leaves", "length_ang": 3.707, "bond_order": 0, "charge": -0.97, "hydrogen_bonds_accepted": 1}, {"atoms": "Si6–O7", "group": "OH", "length_ang": 1.635, "bond_order": 0.75, "charge": -0.95, "hydrogen_bonds_accepted": 0}, {"atoms": "Si6–O8", "group": "OH", "length_ang": 1.637, "bond_order": 0.74, "charge": -0.93, "hydrogen_bonds_accepted": 1}, {"atoms": "Si6–O9", "group": "OH", "length_ang": 1.641, "bond_order": 0.74, "charge": -0.92, "hydrogen_bonds_accepted": 0}, {"atoms": "Si6–O13", "group": "OH", "length_ang": 1.633, "bond_order": 0.76, "charge": -0.95, "hydrogen_bonds_accepted": 0}]}], "barrier": {"at_25_C_kJ_per_mol": {"ωB97M-V": 82.2, "PBE0-D3(BJ)": 77.2, "r²SCAN-D4": 68.0, "LC-ωPBE-D3(BJ)": 81.5, "ωB97M-V in C-PCM": 81.0}, "range_over_the_methods_kJ_per_mol": 14.2, "that_range_as_percent_of_ωB97M-V's_barrier": 17, "by_ωB97M-V_it_runs": "from the separate reactants to saddle 1", "its_parts_by_ωB97M-V_kJ_per_mol": {"energy_in_a_vacuum": 12.9, "the_continuum": 8.0, "zero_point_energy": 10.4, "thermal_enthalpy": -5.4, "minus_T_times_entropy": 56.3}, "the_same_rise_by_the_structures'_B3LYP-D4_kJ_per_mol": 80.2, "the_same_rise_in_repeats_kJ_per_mol": {"ωB97M-V/def2-QZVPPD": 86.6, "ωB97M-V by Psi4": 81.9}}, "rates": [{"celsius": 25, "barrier_by_ωB97M-V_kJ_per_mol": 82.2, "log10_of_the_rate_per_second_in_pure_water": {"ωB97M-V": -1.6, "PBE0-D3(BJ)": -0.7, "r²SCAN-D4": 0.9, "LC-ωPBE-D3(BJ)": -1.5, "ωB97M-V in C-PCM": -1.4}}, {"celsius": 80, "barrier_by_ωB97M-V_kJ_per_mol": 93.1, "log10_of_the_rate_per_second_in_pure_water": {"ωB97M-V": -0.9, "PBE0-D3(BJ)": -0.2, "r²SCAN-D4": 1.2, "LC-ωPBE-D3(BJ)": -0.8, "ωB97M-V in C-PCM": -0.7}}, {"celsius": 160, "barrier_by_ωB97M-V_kJ_per_mol": 109.3, "log10_of_the_rate_per_second_in_pure_water": {"ωB97M-V": -0.2, "PBE0-D3(BJ)": 0.4, "r²SCAN-D4": 1.5, "LC-ωPBE-D3(BJ)": -0.1, "ωB97M-V in C-PCM": -0.1}}], "another_path": {"mechanism": "associative: the centre takes a new group, and the bond breaks afterwards", "points": ["the reactants' complex", {"point": "saddle 3", "what": "Between the two ends of its descents, Si6–O12 forms and H32 moves from O10 to O7.", "unstable_mode_per_cm": "187i", "that_mode_mostly_changes": ["Si6–O12", "O10–H32", "O7–H32"], "free_energy_at_25_C_kJ_per_mol": {"ωB97M-V": 85.8, "PBE0-D3(BJ)": 82.1, "r²SCAN-D4": 70.4, "LC-ωPBE-D3(BJ)": 85.3, "ωB97M-V in C-PCM": 88.7}, "energy_without_thermal_terms_by_ωB97M-V_kJ_per_mol": 29.6, "centre": "Si6", "centre's_charge": 1.85, "centre's_neighbours": [{"atoms": "Si6–N5", "group": "NH₂(Si), which leaves", "length_ang": 1.876, "bond_order": 0.51, "charge": -0.92, "hydrogen_bonds_accepted": 0}, {"atoms": "Si6–O7", "group": "OH", "length_ang": 1.6, "bond_order": 0.87, "charge": -0.98, "hydrogen_bonds_accepted": 0, "angle_from_the_leaving_atom": 97}, {"atoms": "Si6–O8", "group": "OH", "length_ang": 1.647, "bond_order": 0.73, "charge": -0.91, "hydrogen_bonds_accepted": 0, "angle_from_the_leaving_atom": 94}, {"atoms": "Si6–O9", "group": "OH", "length_ang": 1.651, "bond_order": 0.73, "charge": -0.91, "hydrogen_bonds_accepted": 0, "angle_from_the_leaving_atom": 94}, {"atoms": "Si6–O12", "group": "OH₂", "length_ang": 2.307, "bond_order": 0.22, "charge": -0.76, "hydrogen_bonds_accepted": 0, "angle_from_the_leaving_atom": 174}], "other_changing_bonds": [{"atoms": "O7–H32", "length_ang": 1.092, "bond_order": 0.54}, {"atoms": "O10–H32", "length_ang": 1.366, "bond_order": 0.3}]}, {"point": "intermediate 2", "what": "an adduct", "molecules": "Si₂C₃H₁₆NO₄⁺ + OH⁻ + 2 H₂O", "free_energy_at_25_C_kJ_per_mol": {"ωB97M-V": 84.9, "PBE0-D3(BJ)": 80.3, "r²SCAN-D4": 68.4, "LC-ωPBE-D3(BJ)": 82.7, "ωB97M-V in C-PCM": 87.6}, "energy_without_thermal_terms_by_ωB97M-V_kJ_per_mol": 18.8, "centre": "Si6", "centre's_charge": 1.85, "centre's_neighbours": [{"atoms": "Si6–N5", "group": "NH₂(Si), which leaves", "length_ang": 1.923, "bond_order": 0.47, "charge": -0.92, "hydrogen_bonds_accepted": 0}, {"atoms": "Si6–O7", "group": "OH", "length_ang": 1.633, "bond_order": 0.79, "charge": -0.96, "hydrogen_bonds_accepted": 0, "angle_from_the_leaving_atom": 91}, {"atoms": "Si6–O8", "group": "OH", "length_ang": 1.66, "bond_order": 0.71, "charge": -0.91, "hydrogen_bonds_accepted": 0, "angle_from_the_leaving_atom": 90}, {"atoms": "Si6–O9", "group": "OH", "length_ang": 1.665, "bond_order": 0.71, "charge": -0.92, "hydrogen_bonds_accepted": 0, "angle_from_the_leaving_atom": 89}, {"atoms": "Si6–O12", "group": "OH₂", "length_ang": 1.944, "bond_order": 0.4, "charge": -0.72, "hydrogen_bonds_accepted": 0, "angle_from_the_leaving_atom": 176}]}, {"point": "saddle 4", "what": "Between the two ends of its descents, H23 moves from O13 to O11 and H32 moves from O11 to O12.", "unstable_mode_per_cm": "870i", "that_mode_mostly_changes": ["O12–H32", "O11–H32"], "free_energy_at_25_C_kJ_per_mol": {"ωB97M-V": 80.4, "PBE0-D3(BJ)": 72.5, "r²SCAN-D4": 58.3, "LC-ωPBE-D3(BJ)": 75.4, "ωB97M-V in C-PCM": 83.1}, "energy_without_thermal_terms_by_ωB97M-V_kJ_per_mol": 23.8, "note": "By ωB97M-V, with the thermal terms, it lies under a neighbouring minimum, and so is no barrier from that side.", "centre": "Si6", "centre's_charge": 1.85, "centre's_neighbours": [{"atoms": "Si6–N5", "group": "NH₂(Si), which leaves", "length_ang": 1.936, "bond_order": 0.46, "charge": -0.92, "hydrogen_bonds_accepted": 0}, {"atoms": "Si6–O7", "group": "OH", "length_ang": 1.665, "bond_order": 0.71, "charge": -0.92, "hydrogen_bonds_accepted": 0, "angle_from_the_leaving_atom": 88}, {"atoms": "Si6–O8", "group": "OH", "length_ang": 1.663, "bond_order": 0.71, "charge": -0.91, "hydrogen_bonds_accepted": 0, "angle_from_the_leaving_atom": 89}, {"atoms": "Si6–O9", "group": "OH", "length_ang": 1.649, "bond_order": 0.76, "charge": -0.95, "hydrogen_bonds_accepted": 0, "angle_from_the_leaving_atom": 89}, {"atoms": "Si6–O13", "group": "OH₂", "length_ang": 1.884, "bond_order": 0.44, "charge": -0.75, "hydrogen_bonds_accepted": 0, "angle_from_the_leaving_atom": 176}], "other_changing_bonds": [{"atoms": "O11–H23", "length_ang": 1.414, "bond_order": 0.27}, {"atoms": "O11–H32", "length_ang": 1.171, "bond_order": 0.47}, {"atoms": "O12–H32", "length_ang": 1.261, "bond_order": 0.39}, {"atoms": "O13–H23", "length_ang": 1.077, "bond_order": 0.57}]}, "intermediate 1", "saddle 2", "the products' complex"], "barrier_at_25_C_kJ_per_mol": {"ωB97M-V": 85.8, "PBE0-D3(BJ)": 82.1, "r²SCAN-D4": 70.4, "LC-ωPBE-D3(BJ)": 85.3, "ωB97M-V in C-PCM": 88.7}}, "net_reaction": {"about": "That bond's reaction with the neutral reagent, between separate molecules in the continuum with no explicit water, each at 1 mol/L but for water, which is pure. Against eight measured equilibria, ωB97M-V's net reactions are 28 kJ/mol (109%) too favourable for the four in which HF replaces a borate's OH, and 6 (47%) off on average for the rest.", "smiles": "C[Si](C)(C)N[Si](O)(O)O + O >> C[Si](C)(C)N + O[Si](O)(O)O", "free_energy_at_25_C_kJ_per_mol": {"ωB97M-V": -35.2, "PBE0-D3(BJ)": -32.1, "r²SCAN-D4": -38.3, "LC-ωPBE-D3(BJ)": -29.8, "CCSD(T)": -35.7, "ωB97M-V in C-PCM": -41.3}, "energy_without_thermal_terms_by_ωB97M-V_kJ_per_mol": -17.3}, "other_saddles_or_held_points": {"about": "These are the structures' own B3LYP-D4 energies, with no thermal terms, above the reactants' complex. None is on the paths above.", "list": [{"between": ["the reactants' complex", "an adduct"], "is_a_saddle": true, "energy_kJ_per_mol": 81.9, "changing_bonds_ang": ["Si–O 2.21"]}, {"between": ["intermediate 2", "an adduct"], "is_a_saddle": true, "energy_kJ_per_mol": 91.0, "changing_bonds_ang": ["O–H 1.20", "O–H 1.22"]}, {"between": ["the products' complex", "an adduct"], "is_a_saddle": true, "energy_kJ_per_mol": 93.4, "changing_bonds_ang": ["N–Si 2.58", "O–H 1.05", "O–H 1.47"]}]}, "starts_in_the_search": 9744, "series": ["Si(OH)₃ bound to N, in which what changes is the group that leaves", "Si(OH)₃–NHSi(CH₃)₃ with each etchant"], "structures_ang": {"the separate cluster": ["C 1.426 1.243 0.426", "Si 0.857 -0.470 -0.054", "C 1.363 -1.723 1.239", "C 1.576 -0.962 -1.709", "N -0.893 -0.446 -0.171", "Si -2.024 0.796 0.048", "O -3.482 0.090 -0.260", "O -2.001 1.513 1.532", "O -1.778 2.128 -0.890", "H 2.525 1.259 0.508", "H 1.133 1.993 -0.325", "H 1.011 1.551 1.399", "H 0.973 -2.724 0.988", "H 2.461 -1.797 1.310", "H 0.973 -1.445 2.232", "H 2.676 -1.025 -1.660", "H 1.308 -0.231 -2.490", "H 1.195 -1.949 -2.024", "H -1.311 -1.348 -0.408", "H -4.280 0.628 -0.155", "H -2.039 0.931 2.305", "H -1.669 1.986 -1.842"], "the reactants' complex": ["C -3.232 1.458 -0.058", "Si -1.486 1.400 0.612", "C -1.417 0.247 2.078", "C -0.899 3.110 1.077", "N -0.364 0.824 -0.637", "Si -0.527 -0.582 -1.625", "O -0.844 -1.864 -0.662", "O -1.739 -0.500 -2.739", "O 0.787 -0.760 -2.581", "O 1.004 -2.321 1.247", "O 3.196 -0.895 -1.297", "O 2.916 -3.496 -0.410", "O 2.021 0.277 0.842", "H -3.929 1.853 0.700", "H -3.583 0.452 -0.342", "H -3.293 2.104 -0.949", "H -2.104 0.603 2.864", "H -0.403 0.200 2.506", "H -1.720 -0.774 1.801", "H -1.550 3.547 1.852", "H -0.911 3.785 0.205", "H 0.130 3.081 1.473", "H 1.195 0.568 0.373", "H -0.205 -2.051 0.080", "H -2.641 -0.355 -2.418", "H 1.683 -0.794 -2.164", "H 0.010 1.611 -1.176", "H 1.399 -1.425 1.310", "H 2.500 -4.015 -1.115", "H 3.981 -0.474 -1.678", "H 1.667 -2.833 0.727", "H 3.109 -2.620 -0.820", "H 2.961 -0.376 -0.487", "H 2.287 1.014 1.411"], "saddle 1": ["C 0.721 3.305 -0.386", "Si 0.640 1.861 -1.549", "C -1.066 1.165 -1.761", "C 1.439 2.243 -3.185", "N 1.730 0.555 -0.811", "Si 1.100 -0.653 0.479", "O 0.280 0.423 1.371", "O 0.330 -1.605 -0.603", "O 2.625 -1.085 0.943", "O -3.192 -1.958 1.741", "O -1.415 -3.432 0.338", "O -1.318 -0.678 3.005", "O 0.505 -2.165 2.067", "H 1.767 3.606 -0.208", "H 0.252 3.078 0.582", "H 0.194 4.164 -0.834", "H -1.701 1.934 -2.232", "H -1.518 0.888 -0.798", "H -1.061 0.280 -2.415", "H 0.871 3.031 -3.707", "H 2.473 2.601 -3.050", "H 1.462 1.352 -3.834", "H 0.081 -2.951 1.680", "H -0.383 0.085 2.084", "H -0.321 -2.287 -0.297", "H 2.648 -1.748 1.649", "H 2.123 -0.007 -1.577", "H -2.148 -2.953 0.815", "H -1.332 -0.445 3.944", "H -1.843 -4.029 -0.293", "H 2.550 1.035 -0.416", "H -2.525 -1.448 2.313", "H -3.720 -2.481 2.363", "H -0.247 -1.683 2.584"], "intermediate 1": ["C -2.174 -1.746 0.216", "Si -0.925 -0.835 1.260", "C -1.766 0.065 2.655", "C 0.402 -1.993 1.854", "N -0.219 0.448 0.165", "Si 1.614 1.175 0.355", "O 1.248 1.365 1.975", "O 3.209 1.826 0.582", "O 1.111 2.353 -0.754", "O -1.291 -0.445 -3.041", "O -0.682 2.213 -2.810", "O 0.943 -1.930 -2.233", "O 2.125 -0.294 -0.295", "H -2.930 -1.056 -0.194", "H -2.698 -2.502 0.825", "H -1.686 -2.264 -0.625", "H -2.318 -0.656 3.280", "H -2.492 0.799 2.268", "H -1.045 0.594 3.295", "H 0.874 -2.528 1.017", "H 1.185 -1.467 2.420", "H -0.061 -2.741 2.520", "H -0.846 1.259 0.211", "H 1.976 1.746 2.485", "H 3.766 1.867 -0.207", "H 1.772 3.041 -0.917", "H -1.101 0.524 -2.968", "H -2.050 -0.598 -2.459", "H -0.236 2.547 -3.603", "H -0.012 2.287 -2.086", "H 0.154 -1.415 -2.513", "H 1.369 -1.369 -1.550", "H 3.087 -0.398 -0.322", "H -0.304 0.129 -0.807"], "saddle 2": ["C -2.818 1.719 0.173", "Si -0.980 1.582 -0.142", "C -0.027 2.322 1.289", "C -0.506 2.500 -1.707", "N -0.614 -0.128 -0.309", "Si 0.029 -1.629 1.906", "O -1.361 -0.854 2.330", "O 0.281 -2.549 3.273", "O -0.183 -2.730 0.679", "O 1.393 -0.760 1.772", "O 2.645 0.346 -0.340", "O 2.017 -0.768 -2.747", "O 0.439 -2.865 -2.001", "H -3.398 1.312 -0.672", "H -3.107 1.167 1.082", "H -3.112 2.773 0.308", "H 1.061 2.238 1.139", "H -0.279 1.823 2.237", "H -0.270 3.394 1.387", "H 0.567 2.368 -1.924", "H -1.074 2.127 -2.576", "H -0.700 3.582 -1.611", "H 0.165 -0.348 -0.927", "H -1.651 -1.027 3.239", "H 1.151 -2.962 3.370", "H 0.238 -2.803 -1.037", "H -0.277 -3.647 0.979", "H 1.711 -0.342 0.932", "H -1.407 -0.697 -0.606", "H 2.502 1.300 -0.428", "H 2.798 -1.114 -3.205", "H 2.440 -0.029 -1.234", "H 1.479 -1.565 -2.510", "H 0.850 -3.735 -2.117"], "the products' complex": ["C -1.670 3.797 -1.048", "Si -0.719 2.279 -0.509", "C -1.650 1.366 0.826", "C 1.004 2.749 0.032", "N -0.523 1.131 -1.844", "Si -0.115 -2.471 -1.071", "O -1.379 -2.436 -0.034", "O 0.736 -1.074 -1.035", "O -0.848 -2.740 -2.515", "O 1.725 -0.757 1.510", "O -0.616 -1.837 2.512", "O 2.723 -3.310 1.226", "O 0.929 -3.691 -0.777", "H -1.788 4.504 -0.210", "H -1.147 4.323 -1.865", "H -2.677 3.526 -1.408", "H -1.845 2.027 1.687", "H -1.078 0.496 1.184", "H -2.622 1.005 0.451", "H 1.557 3.231 -0.792", "H 1.575 1.865 0.356", "H 0.966 3.460 0.873", "H 0.026 1.488 -2.630", "H -1.166 -2.234 0.914", "H 0.252 -0.216 -1.338", "H -0.290 -2.815 -3.303", "H 1.438 -0.699 0.566", "H 2.153 0.087 1.720", "H -1.405 0.788 -2.233", "H 0.245 -1.401 2.314", "H 2.494 -2.382 1.468", "H -0.385 -2.636 3.010", "H 1.595 -3.589 -0.047", "H 2.506 -3.837 2.010"], "saddle 3": ["C 1.639 -1.951 0.640", "Si 0.752 -1.366 2.160", "C -0.015 -2.773 3.103", "C 1.780 -0.276 3.256", "N -0.699 -0.336 1.635", "Si -0.655 0.811 0.151", "O -0.800 -0.319 -0.973", "O 0.813 1.455 0.529", "O -1.985 1.660 0.639", "O -0.764 -0.104 -3.422", "O -2.618 1.712 -3.232", "O -0.603 2.407 -1.515", "O 1.287 1.489 -3.265", "H 2.475 -2.600 0.951", "H 2.052 -1.116 0.056", "H 0.974 -2.540 -0.010", "H -0.594 -2.406 3.966", "H -0.688 -3.363 2.459", "H 0.772 -3.446 3.481", "H 2.596 -0.870 3.699", "H 1.174 0.134 4.081", "H 2.225 0.561 2.698", "H -0.989 0.216 2.453", "H -1.491 -0.972 1.476", "H 1.116 2.213 0.011", "H -2.221 2.444 0.123", "H -0.819 -0.973 -3.843", "H 1.389 2.002 -4.080", "H -1.980 0.956 -3.442", "H -2.666 2.246 -4.038", "H -1.395 2.299 -2.101", "H -0.780 -0.222 -2.061", "H 0.565 0.808 -3.459", "H 0.155 2.219 -2.126"], "intermediate 2": ["C 1.664 -1.910 0.620", "Si 0.738 -1.309 2.113", "C -0.046 -2.723 3.039", "C 1.769 -0.254 3.244", "N -0.683 -0.269 1.578", "Si -0.634 0.897 0.050", "O -0.784 -0.377 -0.959", "O 0.851 1.463 0.529", "O -2.003 1.656 0.620", "O -0.787 -0.126 -3.529", "O -2.539 1.690 -3.099", "O -0.590 2.175 -1.414", "O 1.209 1.433 -3.171", "H 2.495 -2.553 0.957", "H 2.085 -1.079 0.036", "H 1.016 -2.509 -0.038", "H -0.631 -2.359 3.899", "H -0.718 -3.302 2.385", "H 0.731 -3.406 3.420", "H 2.553 -0.875 3.709", "H 1.153 0.172 4.052", "H 2.257 0.570 2.704", "H -0.960 0.302 2.386", "H -1.488 -0.887 1.425", "H 1.218 2.215 0.044", "H -2.314 2.430 0.130", "H -0.848 -0.942 -4.045", "H 1.323 2.038 -3.919", "H -1.940 0.922 -3.416", "H -2.593 2.310 -3.841", "H -1.400 2.121 -2.018", "H -0.784 -0.290 -1.979", "H 0.498 0.755 -3.461", "H 0.182 2.021 -2.051"], "saddle 4": ["C 0.404 1.568 -3.244", "Si 0.054 2.265 -1.556", "C 0.949 3.878 -1.289", "C -1.761 2.445 -1.206", "N 0.819 1.106 -0.352", "Si -0.104 -0.406 0.427", "O -0.913 0.664 1.414", "O -0.663 -0.804 -1.088", "O 1.346 -1.014 0.924", "O -0.094 -4.225 0.562", "O -0.573 -2.228 3.559", "O 1.368 -3.181 2.484", "O -1.103 -1.820 1.171", "H -0.118 0.614 -3.408", "H 1.485 1.404 -3.384", "H 0.068 2.282 -4.014", "H 0.569 4.644 -1.986", "H 2.032 3.767 -1.462", "H 0.800 4.248 -0.262", "H -2.187 3.155 -1.934", "H -2.296 1.489 -1.304", "H -1.939 2.845 -0.196", "H -0.979 -1.957 2.232", "H -1.610 0.296 1.974", "H -1.307 -1.523 -1.140", "H 1.389 -1.830 1.502", "H 1.670 0.730 -0.789", "H 0.585 -3.992 1.262", "H 2.127 -3.432 3.029", "H -1.140 -2.917 3.936", "H 1.175 1.650 0.443", "H 0.400 -2.745 3.164", "H 0.396 -4.261 -0.273", "H -0.847 -2.715 0.804"]}, "run_times": ["search by a learned potential (OrbMol-v2) plus a model of solvation (34 atoms): 1,201 s on 32 vCPUs (AMD EPYC).", "convergence of saddles, with the descents to their ends, by B3LYP-D4 in C-PCM water, in PySCF, 7 runs (34 atoms): 455 to 1,006 s each on 16 vCPUs (AMD EPYC).", "relaxation of the lowest candidates by B3LYP-D4 in C-PCM water, in PySCF, 4 runs (34 atoms): 463 to 512 s each on 16 vCPUs (AMD EPYC).", "vibrations by B3LYP-D4 in C-PCM water, in PySCF, 8 runs (34 atoms): 763 to 1,077 s each on 32 vCPUs (AMD EPYC, Intel Xeon).", "def2-TZVPD single points in PySCF, in four functionals in SMD water, and in ωB97M-V also in C-PCM and a vacuum, 11 runs (34 atoms): 740 to 1,046 s each on 8 vCPUs (AMD EPYC, Intel Xeon).", "search by a learned potential (OrbMol-v2) plus a model of solvation, 3 runs (12 to 22 atoms): 29 to 287 s each on 16 vCPUs (AMD EPYC, Intel Xeon).", "relaxation of the lowest candidates by B3LYP-D4 in C-PCM water, in PySCF (22 atoms): 282 s on 8 vCPUs (AMD EPYC).", "vibrations by B3LYP-D4 in C-PCM water, in PySCF (22 atoms): 285 s on 16 vCPUs (AMD EPYC).", "relaxation of the lowest candidates by B3LYP-D4 in C-PCM water, in PySCF, 4 runs (3 to 16 atoms): 17 to 133 s each on 4 vCPUs (AMD EPYC).", "vibrations by B3LYP-D4 in C-PCM water, in PySCF, 4 runs (3 to 16 atoms): 7 to 258 s each on 4 vCPUs (AMD EPYC, Intel Xeon).", "search by a learned potential (OrbMol-v2) plus a model of solvation, 2 runs (3 to 9 atoms): 10 to 208 s each on 4 vCPUs (AMD EPYC).", "ωB97M-V/def2-QZVPPD single point in SMD water, in PySCF, 8 runs (34 atoms): 273 to 351 s each on 32 vCPUs (AMD EPYC, Intel Xeon).", "def2-TZVPD single points in PySCF, in four functionals in SMD water, and in ωB97M-V also in C-PCM and a vacuum, 5 runs (3 to 22 atoms): 18 to 578 s each on 4 vCPUs (AMD EPYC, Intel Xeon).", "ωB97M-V/def2-QZVPPD single point in SMD water, in PySCF (22 atoms): 241 s on 8 vCPUs (Intel Xeon).", "ωB97M-V/def2-QZVPPD single point in SMD water, in PySCF (12 atoms): 51 s on 4 vCPUs (Intel Xeon)."]}